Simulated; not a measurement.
{"series": "Permittivity and gap: Ruddlesden–Popper Sr₅Ti₄O₁₃ with 4 M for Sr in 2 formula units, in the lowest arrangement found, stress-free", "what_changes": "M", "about": "These values are gathered from the members' own records, and the series may have further members that aren't given here. A pair of members is compared in the methods that have both. The methods disagree on it if two put it in opposite orders, each by more than any stated margin, and it's otherwise too close to tell if one is within that margin. Signs are counted likewise. A percentage is null where the mean size is within the margin. Agreement between methods doesn't show that they're right.", "quantities": [{"quantity": "1000 over the mean static permittivity", "methods_and_checks": ["DFT in VASP at 0 K, in small ordered cells, from structures that the learned potential PET-MAD proposed. Each functional has its own relaxations. A ferroelectric cell's permittivity is that of one frozen domain. So a dopant or strain that makes it more polar can lower it here, and yet raise it at room temperature, by bringing the Curie point nearer. No such permittivity has a check against measurements. Of the checks against measurements that bear on such cells, r²SCAN+rVV10 passed 2 and missed 3, as the members' records say. It missed the check of changes with doping and alloying. A doped cell is one arrangement in one shape of cell, either of which can decide the sign of a change."], "members": [{"member": "Ba", "note": "As the cell repeats, its added Ba atoms form endless sheets of sites under 4 Å apart. By formal charges, its ions' shifts give a polarisation in µC/cm² of 8.3 in r²SCAN+rVV10, 9.1 in PBEsol and 2.9 in the LDA. Its own record lists a doubt.", "r²SCAN+rVV10": 6.1, "PBEsol": 6.4, "LDA": 2.8}, {"member": "Ca", "note": "As the cell repeats, its added Ca atoms form endless sheets of sites under 4 Å apart. Its own record lists a doubt.", "r²SCAN+rVV10": 5.0, "PBEsol": 2.1, "LDA": 7.4}, {"member": "Pb", "note": "As the cell repeats, its added Pb atoms form endless sheets of sites under 4 Å apart.", "r²SCAN+rVV10": 7.8, "PBEsol": 5.4, "LDA": 6.5}], "agreement": {"margin": 0.3, "all methods": {"on_each_member's_sign": {"agree": 3, "disagree": 0}, "on_each_pair's_order": {"agree": 0, "disagree": 3}}, "PBEsol against r²SCAN+rVV10": {"on_each_member's_sign": {"agree": 3, "disagree": 0}, "on_each_pair's_order": {"agree": 2, "disagree": 1}, "mean_difference": -1.67, "mean_absolute_difference_as_percent_of_the_mean_size": 29.6, "mean_absolute_difference_in_changes_between_members_as_percent_of_their_mean_size": 114.3}, "LDA against r²SCAN+rVV10": {"on_each_member's_sign": {"agree": 3, "disagree": 0}, "on_each_pair's_order": {"agree": 1, "disagree": 2}, "mean_difference": -0.733, "mean_absolute_difference_as_percent_of_the_mean_size": 37.0, "mean_absolute_difference_in_changes_between_members_as_percent_of_their_mean_size": 203.6}}}, {"quantity": "the permittivity between fields of ±1 MV/cm along the most polarisable axis", "methods_and_checks": ["DFT in VASP at 0 K, in small ordered cells, from structures that the learned potential PET-MAD proposed. Each functional has its own relaxations. Of the checks against measurements that bear on such cells, r²SCAN+rVV10 passed none and missed 1, as the members' records say. A doped cell is one arrangement in one shape of cell, either of which can decide the sign of a change."], "members": [{"member": "Ba", "note": "As the cell repeats, its added Ba atoms form endless sheets of sites under 4 Å apart. The field switches it in every functional. Its own record lists a doubt.", "r²SCAN+rVV10": 210.0, "PBEsol": 219.0, "LDA": 177.0}, {"member": "Ca", "note": "As the cell repeats, its added Ca atoms form endless sheets of sites under 4 Å apart. Its own record lists a doubt.", "r²SCAN+rVV10": 147.0, "PBEsol": 170.0, "LDA": 129.0}, {"member": "Pb", "note": "As the cell repeats, its added Pb atoms form endless sheets of sites under 4 Å apart.", "r²SCAN+rVV10": 132.0, "PBEsol": 149.0, "LDA": 136.0}], "agreement": {"margin": 5.3, "all methods": {"on_each_member's_sign": {"agree": 3, "disagree": 0}, "on_each_pair's_order": {"agree": 2, "disagree": 1}}, "PBEsol against r²SCAN+rVV10": {"on_each_member's_sign": {"agree": 3, "disagree": 0}, "on_each_pair's_order": {"agree": 3, "disagree": 0}, "mean_difference": 16.3, "mean_absolute_difference_as_percent_of_the_mean_size": 10.0, "mean_absolute_difference_in_changes_between_members_as_percent_of_their_mean_size": 17.9}, "LDA against r²SCAN+rVV10": {"on_each_member's_sign": {"agree": 3, "disagree": 0}, "on_each_pair's_order": {"agree": 2, "disagree": 1}, "mean_difference": -15.7, "mean_absolute_difference_as_percent_of_the_mean_size": 11.2, "mean_absolute_difference_in_changes_between_members_as_percent_of_their_mean_size": 47.4}}}, {"quantity": "the gap, in eV", "methods_and_checks": ["DFT in VASP at 0 K, in small ordered cells, from structures that the learned potential PET-MAD proposed. Each functional has its own relaxations, but for the hybrids and any G₀W₀, which are on the r²SCAN+rVV10 structures. Of the checks against measurements that bear on such cells, HSE06 passed 1 and missed none, as the members' records say. A doped cell is one arrangement in one shape of cell, either of which can decide the sign of a change."], "members": [{"member": "Ba", "note": "As the cell repeats, its added Ba atoms form endless sheets of sites under 4 Å apart. Its own record lists a doubt.", "r²SCAN+rVV10": 2.16, "PBEsol": 1.78, "LDA": 1.7, "HSE06": 3.29, "dielectric-dependent hybrid": 3.3}, {"member": "Ca", "note": "As the cell repeats, its added Ca atoms form endless sheets of sites under 4 Å apart. Its own record lists a doubt.", "r²SCAN+rVV10": 2.28, "PBEsol": 1.89, "LDA": 1.9, "HSE06": 3.43, "dielectric-dependent hybrid": 3.44}, {"member": "Pb", "note": "As the cell repeats, its added Pb atoms form endless sheets of sites under 4 Å apart.", "r²SCAN+rVV10": 2.21, "PBEsol": 1.86, "LDA": 1.64, "HSE06": 3.14, "dielectric-dependent hybrid": 3.08}], "agreement": {"margin": 0.02, "all methods": {"on_each_member's_sign": {"agree": 3, "disagree": 0}, "on_each_pair's_order": {"agree": 2, "disagree": 1}}, "PBEsol against r²SCAN+rVV10": {"on_each_member's_sign": {"agree": 3, "disagree": 0}, "on_each_pair's_order": {"agree": 3, "disagree": 0}, "mean_difference": -0.373, "mean_absolute_difference_as_percent_of_the_mean_size": 16.8, "mean_absolute_difference_in_changes_between_members_as_percent_of_their_mean_size": 33.3}, "LDA against r²SCAN+rVV10": {"on_each_member's_sign": {"agree": 3, "disagree": 0}, "on_each_pair's_order": {"agree": 2, "disagree": 1}, "mean_difference": -0.47, "mean_absolute_difference_as_percent_of_the_mean_size": 21.2, "mean_absolute_difference_in_changes_between_members_as_percent_of_their_mean_size": 158.3}, "HSE06 against r²SCAN+rVV10": {"on_each_member's_sign": {"agree": 3, "disagree": 0}, "on_each_pair's_order": {"agree": 2, "disagree": 1}, "mean_difference": 1.07, "mean_absolute_difference_as_percent_of_the_mean_size": 48.3, "mean_absolute_difference_in_changes_between_members_as_percent_of_their_mean_size": 183.3}, "dielectric-dependent hybrid against r²SCAN+rVV10": {"on_each_member's_sign": {"agree": 3, "disagree": 0}, "on_each_pair's_order": {"agree": 2, "disagree": 1}, "mean_difference": 1.06, "mean_absolute_difference_as_percent_of_the_mean_size": 47.7, "mean_absolute_difference_in_changes_between_members_as_percent_of_their_mean_size": 241.7}}}]}